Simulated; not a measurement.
{"formula": "Pd2CuAl3", "space_group": "P-3m1", "property": "relaxed structure and formation energy", "method": {"name": "r²SCAN", "program": "dft", "known_error": "On alloys and other crystals with few anions or none in our tests, it missed measured formation enthalpies by 0.05 eV per atom and volumes by 1.5% on average. Its competing phases and elements may have used any of our builds. Put on one zero, their energies agreed within 0.13 meV per atom in nine of ten, but about one magnetic run in fifty ended in another state."}, "notes": ["A learned potential took the relaxation's first steps, and DFT finished it. No distortion of lower symmetry was looked for, except any that an order of spins or orbitals brings, so the crystal may be unstable against one.", "The hull is built from a list of measured and predicted phases of these elements, in the same method. Most of those were relaxed by a learned potential and then loosely by DFT, which in a few left the potential's cell as it was.", "In our tests the cohesive energies of 22 transition metals missed by 0.4 eV per atom on average, and a compound carries its elements' errors in proportion.", "The states at the Fermi level are averaged over about 0.1 eV.", "A label such as Al1 counts that element's sites, in the structure's order.", "The formation energy is relative to fcc Pd (ferromagnetic in r²SCAN, unlike the real metal; the moments lower that metal by about 10 meV per Pd atom), fcc Cu and fcc Al.", "Our list of phases has no other structure of this formula, so none was compared."], "values": {"formation_energy_eV_per_atom": -0.687, "energy_above_hull_meV_per_atom": 15, "cohesive_energy_eV_per_atom": 4.5, "band_gap_eV": 0.0, "states_at_fermi_level_per_eV_per_atom": 0.21, "unenhanced_sommerfeld_coefficient_mJ_per_K2_per_mol_of_atoms": 0.49, "density_g_per_cm3": 7.17, "volume_Å3_per_atom": 13.79, "magnetic_order": "none", "dimensions_of_bonding": 3, "is_polar": false, "nearest_neighbours_Å": {"Pd–Al": 2.59, "Cu–Al": 2.61}, "neighbours": {"Pd": "8 Al (1 at 2.59, 6 at 2.62 and 1 at 2.65 Å), 3 Cu at 3.02 Å and 3 Pd at 3.03 Å", "Cu": "8 Al (6 at 2.61 and 2 at 2.62 Å) and 6 Pd at 3.02 Å", "Al1": "6 Pd at 2.62 Å, 2 Cu at 2.62 Å and 6 Al at 3.04 Å", "Al2": "5 Pd (1 at 2.59, 3 at 2.62 and 1 at 2.65 Å), 3 Cu at 2.61 Å and 6 Al (3 at 2.99 and 3 at 3.04 Å)"}, "lowest_mixture_of_other_formulas": [{"formula": "Pd3CuAl4", "space_group": "R3", "share_of_atoms": 0.627, "formation_energy_eV_per_atom": -0.758, "structure_is_by_analogy": true}, {"formula": "Pd2Al3", "space_group": "P-3m1", "share_of_atoms": 0.245, "formation_energy_eV_per_atom": -0.804, "structure_is_from": "the Materials Project"}, {"formula": "Cu9Al4", "space_group": "P-43m", "share_of_atoms": 0.128, "formation_energy_eV_per_atom": -0.23, "structure_is_from": "the Materials Project"}], "energy_above_that_mixture_meV_per_atom": 15}, "structure": {"cell": {"a": 4.271, "c": 5.24}, "sites": [["Pd", "2d", "1/3", "2/3", 0.3327], ["Cu", "1a", 0, 0, 0], ["Al", "1b", 0, 0, 0.5], ["Al", "2d", "1/3", "2/3", 0.8385]], "relaxed_in": "r²SCAN", "before_relaxation": {"source": "a calculated one from the Alexandria database", "space_group": "P-3m1", "cell": {"a": 4.295, "c": 5.32}, "sites": [["Pd", "2d", "1/3", "2/3", 0.3326], ["Cu", "1a", 0, 0, 0], ["Al", "1b", 0, 0, 0.5], ["Al", "2d", "1/3", "2/3", 0.8384]]}}, "notes_on_the_results": {"notes": ["The relaxed crystal is itself among the listed phases, one from Alexandria.", "No lower state came from starting with parallel spins."]}, "run_times": {"relaxation_and_ground_state": ["The learned potential PET-MAD, first guess at the structure, which DFT may not use (6 atoms): 10 s on 4 vCPUs (AMD EPYC).", "r²SCAN single point, 5 runs (6 atoms): from 6 s to 7 s (both of those: 448 k-points, spin-polarised, light settings) on 4 vCPUs (AMD EPYC), summing to 33 s.", "r²SCAN relaxation (6 atoms, 525 k-points, 5 steps): 11 s on 4 vCPUs (AMD EPYC).", "r²SCAN relaxation (6 atoms, 1,152 k-points, 4 steps): 6 s on 16 vCPUs (AMD EPYC).", "r²SCAN single point with band energies (6 atoms, 486 k-points, bands at 250 k-points): 10 s on 4 vCPUs (AMD EPYC).", "Together these used 5.9 vCPU-minutes."]}}